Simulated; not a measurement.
{"formula": "DyCo3B2", "space_group": "P6/mmm", "property": "optical response and colour of a metal", "method": {"name": "r²SCAN", "program": "our DFT code", "known_error": "In our tests on 21 metals, its reflectance near 633 nm missed the measured one by 4 percentage points in the median, but by 19 to 28 in copper, TiN and AuAl₂, and in an earlier test by 38 in VN."}, "notes": ["The spectrum is that of independent particles, without local fields or spin–orbit coupling. The free electrons' damping isn't calculated, but taken as 0.1 eV. The transitions between bands are smeared by 0.1 eV, and their lifetimes, which would smooth peaks and dips, are left out.", "A reflectance is a flat surface's at normal incidence, and the colour is that of its mirror reflection in daylight. They and ε are means over polarisations. The film is free-standing and has that mean ε, and the sunlight is AM1.5G. The sphere is far smaller than the wavelength, and a value for a range is a mean over photon energy.", "These are the figures of the magnetic order that is given, and can change much with that order. The plasma energy and colour can be far off if the moments are false. Its magnetic order, with its orbitals, has less symmetry than the structure, and so adds to any difference between polarisations. Domains, or warmth, would average that part out. The 4f electrons of Dy are held in the core, so every transition from or to them is missing.", "The lowest plasmon is taken as the first energy at which ε₁ rises through zero with an ε₂ under 2, or under 5 if that zero is sharp. The strongest peak of energy loss can lie far higher. Over 8 eV ε₁ often grazes zero, so the plasmon can be many eV wide, and another zero could have counted. Its energy hasn't been tested against measurement.", "The remaining notes are on the crystal's structure and ground state.", "Dy is calculated as trivalent, with its 4f electrons held in the core, so their moment and levels are left out. Its PAW file is pslibrary's, regenerated with an added f projector that was set by agreement with VASP.", "r²SCAN puts the magnetic metals Cr, Fe and Co too low in energy beside many of their compounds, so one that has been made can seem unstable, most of all where that element is among its competing phases.", "r²SCAN can give a metal moments that are too large, or that the real one lacks, and can choose the wrong order."], "structure": {"cell": {"a": 5.022, "c": 2.936}, "sites": [["Dy", "1a", 0, 0, 0], ["Co", "3g", 0.5, 0, 0.5], ["B", "2c", "1/3", "2/3", 0]], "relaxed_in": "r²SCAN", "starting_structure": "a measured one from the Crystallography Open Database"}, "values": {"unscreened_plasma_energy_of_free_electrons_eV": 3.03, "polarisation_of_plasmon_and_onset": "along c", "lowest_plasmon_eV": 13.83, "interband_onset_eV": null, "reflectance_percent": {"450 nm": 48, "550 nm": 52, "633 nm": 55, "650 nm": 56}, "permittivity_at_633_nm": {"ε1": -0.67, "ε2": 21}, "interband_ε2": {"0.5 eV": 51, "0.75 eV": 38, "1 eV": 31, "1.25 eV": 31, "1.5 eV": 28, "2 eV": 21, "3 eV": 12, "5 eV": 8.9}, "plasmonic_quality_−ε1/ε2_at_633_nm": 0.03, "colour_CIELAB": {"L*": 78, "a*": 0, "b*": 5, "C*": 5}, "sunlight_absorbed_by_an_opaque_piece_percent": 44, "daylight_through_a_10_nm_film_percent": 24, "width_of_hyperbolic_range_eV": null, "absorption_of_a_small_sphere_in_water_um2_per_um3": {"400 to 700 nm": 16, "700 to 1350 nm": 4.7}, "mean_interband_ε2_from_800_to_2500_nm": 34}, "ground_state": {"method": "r²SCAN", "program": "our DFT code", "energy_above_hull_meV_per_atom": 20, "magnetic_order_without_4f_moments": "antiferromagnetic"}, "notes_on_the_results": {"notes": ["The free electrons' plasma energy is 3.03 eV (2.0 across c and 4.4 along c). The plasmon is given for light polarised along c, where the crystal conducts best. That polarisation's ε₁ first rises through zero at 1.30 eV, but with an ε₂ of 20 that is too damped to count as a plasmon. The lowest zero that is sharp, or has little loss, is the plasmon at 13.83 eV.", "Up to 8 eV, the mean ε₂ of the transitions between bands has a local peak of 11 at 5.2 eV. For light polarised along c, the ε₂ of the transitions between bands is already over 1 at 0.3 eV, the lowest energy that is looked at, so no onset is given. A clear window, in which it stays under 1 just above the plasmon, is looked for only where the plasmon lies under 5 eV.", "At 633 nm, depending on the polarisation, the reflectance runs from 54 to 56%, a contrast of 2 points.", "The absorption of a small sphere of it in water has no strong, clear peak between 0.5 and 5 eV, but rises to 38 μm² per μm³ by 5 eV. The sphere's plasmon needs ε₁ near −3.5 and a small ε₂.", "From 5.70 eV to 8 eV, the highest that is looked at, ε₁ is negative for one polarisation and positive for another, and that is the widest of several such stretches. But to count as hyperbolic it has to be larger in size than ε₂ in both, and no such range is 0.05 eV wide. Within that stretch it comes nearest at 6.84 eV, where ε is 1.4 + 6.1i across c and −3.5 + 7.9i along c.", "The order of its spins splits polarisations that the structure makes alike, so its contrast between polarisations and any hyperbolic range may owe something to that order, and aren't given as values."]}, "run_times": {"this_property": ["Our DFT code, r²SCAN single point with independent-particle optics (12 atoms, 850 k-points, 83 empty bands, spin-polarised): 51 min on 16 vCPUs (AMD EPYC)."]}}